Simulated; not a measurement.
{"formula": "ZnPt3O6", "space_group": "Cmmm", "property": "Bader charges", "method": {"name": "r²SCAN, with Bader's analysis of the density", "program": "our DFT code", "known_error": "In our tests on over 100 crystals, our DFT code's and VASP's mean charges of an element differed by 0.01 e in the median, and by about 0.3 e at most, in perchlorates, where our DFT code's match a calculation with all the electrons."}, "notes": ["Sites are numbered by element in the order of the structure's list, and are given only where an element's atoms differ by 0.05 e or more.", "A Bader charge is not an oxidation state: in a salt it's usually smaller, and in an alloy it also counts how the atoms share the space.", "Our own script averages the atoms' charges, and gives any maximum of the density on a bond between two like atoms of a non-metal or metalloid to those atoms.", "The values leave out spin–orbit coupling.", "The remaining notes are on the crystal's structure and ground state.", "The gap of an oxide of Zn, Cd, In or tetravalent Sn in r²SCAN is often half the real one."], "values": {"mean_charges_e": {"Zn": 1.37, "Pt": 1.4, "O": -0.93}, "charges_of_unlike_sites_e": {"Pt1": 1.01, "Pt2": 1.59, "O1": -0.98, "O2": -0.9}, "mean_basin_volumes_Å3": {"Zn": 9.6, "Pt": 14.3, "O": 10.0}}, "structure": {"cell": {"a": 7.112, "b": 9.937, "c": 3.174}, "sites": [["Zn", "2a", 0, 0, 0], ["Pt", "2b", 0.5, 0, 0], ["Pt", "4f", 0.25, 0.25, 0.5], ["O", "4j", 0, 0.1492, 0.5], ["O", "8p", 0.2109, 0.3722, 0]], "relaxed_in": "r²SCAN", "starting_structure": "a calculated one from the Materials Project"}, "ground_state": {"method": "r²SCAN", "program": "our DFT code", "energy_above_hull_meV_per_atom": 0, "magnetic_order": "none"}, "run_times": {"this_property": ["Our DFT code, r²SCAN single point with Bader charges (10 atoms, 336 k-points): 8 s on 4 vCPUs (AMD EPYC)."]}}